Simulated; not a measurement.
{"formula": "PuSe2Br2", "space_group": "P-1", "property": "one free layer's structure and bands, and the energy to peel it off the crystal", "method": {"name": "r²SCAN+rVV10, with HSE06 for the gap that is marked so", "program": "dft", "known_error": "Layers with moments or a Hubbard U are all but untested against measurement, and in our tests of r²SCAN+rVV10 on others its exfoliation energies lay within the wide scatter of measurements for three crystals and 35% under the one measurement for a fourth, the gaps of 11 monolayers were on average a fifth narrower than tunnelling spectra give on a substrate (which itself narrows them), and the ionisation energies of three dichalcogenides were within 0.15 eV of the usual values on a substrate, so that with the narrow gaps their affinities came out 0.4 to 0.6 eV too large, while wide-gap BN's ionisation energy was 1.5 eV too small. Those tests were all without HSE06."}, "notes": ["Here k is in the reciprocal vectors of the layer's cell.", "The f electrons may fill other orbitals in each run in HSE06 or with spin–orbit coupling, which isn't checked, so those gaps are less sure.", "The layer's other figures leave out spin–orbit coupling.", "The free layer keeps the order of spins that it has within the crystal, though the crystal as a whole is antiferromagnetic, and no other was tried.", "The shortest contact between the crystal's layers is Se–Br.", "The layer was relaxed with about 14 Å of vacuum between its images, keeping its symmetry, and wasn't tested for distortions or unstable vibrations. Its cell is converged to about 0.3% by its stress, with any steps made between relaxations in fixed cells.", "The space group and the ground state are the bulk crystal's, as are the sizes of the errors in the later notes, though their warnings about the method hold for the layer too.", "The remaining notes are on the crystal's structure and ground state.", "A partly filled 5f shell has several states in r²SCAN, and a calculation can end in one that is up to 0.1 eV per atom above the lowest, with another gap and another ranking of the magnetic orders.", "r²SCAN puts the filled 5f levels of plutonium too high and the empty ones too low, so the real gap may be much wider than r²SCAN's, as it was by 1.5 to 2 eV in our tests of three dioxides.", "r²SCAN+rVV10 can choose the wrong magnetic order, or give one to a crystal that really has none."], "caution": "Some of these results are doubtful; see the notes after them.", "values": {"exfoliation_energy_meV_per_Å2": 13.9, "exfoliation_energy_meV_per_atom": 65, "layer_band_gap_eV": 0.55, "layer_gap_is_direct": true, "layer_least_direct_gap_within_one_spin_eV": 0.7, "layer_valence_top_at": "k = (0.5, 0)", "layer_conduction_bottom_at": "k = (0.5, 0)", "layer_band_gap_hse06_eV": 1.02, "layer_band_gap_with_spin_orbit_eV": 0.55, "layer_ionisation_energy_eV": 6.19, "layer_electron_affinity_eV": 5.65, "layer_magnetic_order": "ferromagnetic", "layer_net_moment_μB_per_formula_unit": 4.0, "layer_thickness_between_outermost_nuclei_Å": 4.33, "layer_strain_when_freed_percent": {"least": -0.2, "greatest": 0.1}, "layer_spacing_in_the_crystal_Å": 6.57, "shortest_contact_between_layers_Å": 3.56}, "structure": {"free_layer": {"layer_group_in_its_standard_setting": "c2/m11", "cell": {"a": 7.189, "b": 7.435, "gamma": 118.91}, "columns": ["element", "x", "y", "height_Å", "moment_within_its_sphere_μB"], "atoms": [["Pu", 0.1499, 0.2998, 0.0, 4.29], ["Pu", 0.8501, 0.7003, 0.0, 4.29], ["Se", 0.9949, 0.0, -2.166, -0.11], ["Se", 0.726, 0.0, -0.909, -0.12], ["Se", 0.274, 0.0, 0.909, -0.12], ["Se", 0.0051, 0.0, 2.166, -0.11], ["Br", 0.1215, 0.6011, -1.657, -0.04], ["Br", 0.5204, 0.3989, -1.657, -0.04], ["Br", 0.4796, 0.6011, 1.657, -0.04], ["Br", 0.8786, 0.3989, 1.657, -0.04]], "relaxed_in": "r²SCAN+rVV10"}, "bulk_crystal": {"cell": {"a": 7.183, "b": 7.445, "c": 7.377, "alpha": 65.9, "beta": 68.05, "gamma": 61.13}, "sites": [["Pu", "2i", 0.1469, 0.201, 0.0018], ["Se", "2i", 0.0769, 0.595, 0.6701], ["Se", "2i", 0.2405, 0.4575, 0.1424], ["Br", "2i", 0.187, 0.969, 0.7506], ["Br", "2i", 0.4209, 0.824, 0.2502]], "relaxed_in": "r²SCAN+rVV10", "starting_structure": "a calculated one from the Open Quantum Materials Database"}}, "ground_state": {"method": "r²SCAN+rVV10", "program": "dft", "energy_above_hull_meV_per_atom": 44, "magnetic_order": "antiferromagnetic"}, "notes_on_the_results": {"notes": ["The edges of the layer's gap belong to opposite spins.", "Where the edges lie is less sure than the gap, since other valleys may come close.", "In HSE06, by the DFT code, at the same positions and without spin–orbit coupling, the layer's gap is 1.02 eV. The crystal's gap in HSE06 is 0.89 eV.", "In the DFT code's r²SCAN+rVV10, the layer's gap is 0.55 eV with spin–orbit coupling and 0.55 eV without. The gaps alone don't show whether it has inverted the bands. The run with the coupling was started with the spins along the layer's normal.", "The layer keeps about the crystal's gap, which suggests that its f electrons fill the same orbitals. If they don't, the exfoliation energy may be far off.", "The remaining notes are on the crystal's structure and ground state.", "The ground state's moments on plutonium are the spins alone, without the orbital moments that spin–orbit coupling brings. The real moments on plutonium, and their order, may be quite different, or they may vanish."]}, "run_times": {"this_property": ["r²SCAN+rVV10 single point, 7 runs (spin-polarised): from 90 s (10 atoms, 25 k-points, cell with vacuum) to 10 min (20 atoms, 75 k-points) on 16 vCPUs, summing to 33 min.", "r²SCAN+rVV10 single point, 5 runs (20 atoms, 75 k-points, spin-polarised): 10 to 13 min each on 32 vCPUs (Intel Xeon), summing to 58 min.", "r²SCAN+rVV10 relaxation in a fixed cell, 5 runs (10 atoms, 25 k-points, spin-polarised, cell with vacuum): from 2.5 min (4 steps) to 5.7 min (5 steps) on 16 vCPUs (Intel Xeon), summing to 19 min.", "r²SCAN+rVV10 single point, with its SCF unconverged, 5 runs (20 atoms, 75 k-points, spin-polarised): 9.7 to 16 min each on 16 vCPUs, summing to 68 min.", "r²SCAN+rVV10 single point with band energies, 5 runs (10 atoms, spin-polarised, cell with vacuum): from 78 s to 2.1 min (both of those: 25 k-points, bands at 83 k-points) on 16 vCPUs, summing to 8.0 min.", "HSE06 single point with band energies, 4 runs (spin-polarised): from 12 min (10 atoms, 12 k-points, bands at 2 k-points, cell with vacuum) to 1.7 h (20 atoms, 18 k-points, bands at 7 k-points) on 32 vCPUs (Intel Xeon), summing to 3.2 h.", "PBEsol+U single point, 4 runs (4 k-points, spin-polarised): from 24 s to 7.4 min (both of those: 20 atoms) on 4 vCPUs (Intel Xeon), summing to 10 min.", "PBEsol+U search for the lowest filling of the orbitals, 2 runs (4 k-points, spin-polarised, light settings): 10 min (10 atoms, cell with vacuum) and 20 min (20 atoms) on 4 vCPUs (Intel Xeon).", "r²SCAN+rVV10+SOC single point with band energies, 2 runs (10 atoms, 16 k-points, cell with vacuum): 6.6 min (bands at 17 k-points) and 8.3 min (with a search for the band edges over many further k-points) on 16 vCPUs (Intel Xeon).", "Together these used 175 vCPU-hours."]}}